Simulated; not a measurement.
{"formula": "MnPt6Cu", "space_group": "Fm-3m", "property": "electric field gradients and quadrupole couplings", "method": {"name": "r²SCAN", "program": "dft", "known_error": "These runs use the DFT code's usual PAW data, as the ground state did."}, "notes": ["The gradients are for atoms at rest. Vzz is the tensor's principal value of largest size. A coupling is the size of eQVzz/h, for the isotope's tabulated quadrupole moment Q (Stone, IAEA, INDC(NDS)-0833, 2021).", "Spin–orbit coupling is left out, which can move the gradients at and beside Pt. In our tests it moved some heavy elements' by next to nothing, and Bi's in Bi₂Se₃ by over half.", "We haven't compared a gradient at Pt with measurement, so the known error doesn't cover it.", "The remaining notes are on the crystal's structure and ground state.", "A non-collinear magnetic order, of which none was calculated, may be lower.", "r²SCAN can give a metal moments that are too large, or that the real one lacks, and can choose the wrong order."], "caution": "Some of these results are doubtful; see the notes after them.", "structure": {"cell": {"a": 7.778}, "sites": [["Mn", "4a", 0, 0, 0], ["Pt", "24d", 0, 0.25, 0.25], ["Cu", "4b", 0.5, 0.5, 0.5]], "relaxed_in": "r²SCAN", "starting_structure": "a calculated one from the Materials Project"}, "values": {"sites": {"Mn": {"Vzz_1e21_V_per_m2": -0.43, "asymmetry": 0.0, "isotope": "55Mn", "quadrupole_coupling_size_MHz": 3.44, "highest_NQR_line_MHz": 1.03}, "Pt": {"Vzz_1e21_V_per_m2": 6.45, "asymmetry": 0.77}, "Cu": {"Vzz_1e21_V_per_m2": -0.16, "asymmetry": 0.0, "isotope": "63Cu", "quadrupole_coupling_size_MHz": 0.86, "highest_NQR_line_MHz": 0.43}}}, "ground_state": {"method": "r²SCAN", "program": "dft", "energy_above_hull_meV_per_atom": 15, "magnetic_order": "antiferromagnetic"}, "notes_on_the_results": {"notes": ["By Löwdin's projections in the DFT code, Pt's d orbitals hold 9.00 electrons, and dxy + dx²−y² − (dxz + dyz)/2 − dz² is −0.02, with z along the axis of Vzz. These counts move charge from anions to cations, so they compare only between sites with like neighbours, and to about 0.03 electron. A positive imbalance makes Vzz more positive, but uneven p orbitals, which aren't counted, often outweigh it.", "The gradient at Pt is what is left of large parts that cancel.", "At Mn and Cu, a coarser mesh of k-points may change the gradient by up to a quarter, or by 0.04 × 10²¹ V/m² where it is small.", "The gradients are those of the magnetic state, whose order, uneven filling of the orbitals or slight distortion can give a site a gradient or an asymmetry that the structure's symmetry forbids. Where it makes a site's atoms differ, the largest is given. Vzz runs from −5.07 to +6.45 at Pt. An NQR line leaves out the hyperfine field of that order, which would split it.", "The remaining notes are on the crystal's structure and ground state.", "Another structure of this formula, one from Alexandria in space group P4/mmm, lies 14 meV per atom below the crystal."]}, "run_times": {"this_property": ["r²SCAN single point with electric field gradients (16 atoms, 768 k-points, spin-polarised): 1.8 min on 16 vCPUs (Intel Xeon).", "r²SCAN single point with electric field gradients on a coarser k-mesh as a check (16 atoms, 392 k-points, spin-polarised): 3.2 min on 4 vCPUs (Intel Xeon).", "r²SCAN single point (16 atoms, 392 k-points, spin-polarised): 57 s on 16 vCPUs (AMD EPYC).", "Together these used 57 vCPU-minutes."]}}